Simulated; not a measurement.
{"formula": "VMnPd4", "space_group": "Pmmm", "property": "altermagnetism and spin splitting", "method": {"name": "r²SCAN", "program": "dft", "known_error": "Its classing of a given order agreed with a second analysis for all 137 antiferromagnets in our tests, so it is as sure as the calculated order and structure."}, "notes": ["In the calculated order, spins are opposed in all of the Mn–Mn pairs at 2.78 Å and in all of the V–V pairs at 2.78 Å. The real crystal's pattern can be another.", "The remaining notes are on the crystal's structure and ground state.", "r²SCAN can give a metal moments that are too large, or that the real one lacks, and can choose the wrong order."], "caution": "The crystal's structure or ground state is in some doubt; see the notes after the results.", "structure": {"cell": {"a": 2.78, "b": 3.794, "c": 8.331}, "sites": [["V", "1a", 0, 0, 0], ["Mn", "1h", 0.5, 0.5, 0.5], ["Pd", "2q", 0, 0, 0.335], ["Pd", "2t", 0.5, 0.5, 0.161]], "relaxed_in": "r²SCAN", "starting_structure": "a calculated one from the Alexandria database"}, "values": {"is_altermagnet": false, "largest_spin_moment_within_a_sphere_μB": 4.08}, "ground_state": {"method": "r²SCAN", "program": "dft", "energy_above_hull_meV_per_atom": 33, "magnetic_order": "antiferromagnetic"}, "notes_on_the_results": {"notes": ["It isn't an altermagnet, since a translation takes one spin's atoms to the other's, which makes the two spins' bands the same at every k-point. None of the orders that were searched is one.", "The remaining notes are on the crystal's structure and ground state.", "In its magnetic order, a distortion shifts atoms by up to 0.03 Å, which is averaged out in the structure that is given."]}}